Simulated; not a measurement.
{"material": "amorphous SiO₂/largely crystalline HfO₂ with an oxide layer of 75% Lu and 25% V", "family": "dipole layers between amorphous silica and largely crystalline hafnia", "design": {"dopant": "Lu", "codopant": "V", "share": 25}, "added_cations_1e14_per_cm2": {"Lu": 5.44, "V": 1.81}, "method": "Learned potentials made this structure. NEP89 quenched the two films, and PET-MAD relaxed them, and then, with every mass set to 25 u, melted the middle of the stack at 5000 K, held it at 3200 K for 4.5 ps, cooled it to 1400 K in 9 ps and then to 100 K, and relaxed it. r²SCAN at 500 eV (PAW, Γ point, dipole correction) then relaxed it for up to 12 steps, towards 0.12 eV/Å. Atoms tagged 0 stayed where the potentials put them, and those tagged 2 moved as one body. The undoped stacks' and crystalline oxides' values were calculated beforehand in the DFT code, with the same PAW files. A threshold shift is the vacuum step of a blank, which is the same stack with a layer of HfO₂, less this stack's.", "check_against_measurements": "This method missed its check: for six elements, differences between mean shifts were 0.32 V off, where 0.25 was allowed and predicting no change gives 0.44. That supports a large change's direction, and not its size. The other quantities are unchecked. No measured shift was compared for Lu. No measured shift was compared for V.", "limits": "There is no silicon channel, gate metal or fixed charge, and the layer was put at the interface by hand. The potentials have no explicit long-range electrostatics. PET-MAD's energies favour large dipoles more than r²SCAN's do, so it probably exaggerates differences between layers. The slab's free faces can set its gap. The melt's height is fixed by an assumed volume for each oxide, which the added thickness mostly repeats.", "note": "This is one small glass. Its step scatters from glass to glass by 0.6 to 1.2 V, depending on the layer, so only the mean of many is a prediction. A state's shares are as the DFT code divides it among the atoms, and another division would give other shares.", "zero_of_the_shifts": "The blank only adds HfO₂ to HfO₂, which should shift nothing, yet its vacuum step lies 0.26 ± 0.05 V from that of the stack with no layer, for an unknown cause. So the zero of these shifts is unsure by about that much, and those from the blank were mostly more negative than the measured ones. This layer's mean shift is negative from the blank and positive from the stack with no layer, so the calculation doesn't show which way it moves a threshold.", "threshold_shift_of_all_cells_V": {"mean": -0.107, "standard_error": 0.081, "cells": 127, "mean_from_the_stack_with_no_layer": 0.166}, "r2SCAN": {"vacuum_step_hafnia_less_silica_eV": -0.448, "slab_gap_eV": 2.237, "highest_filled_state_shares": {"Si": 0.0, "O": 0.93, "Hf": 0.06, "Lu": 0.01, "V": 0.0}, "lowest_empty_state_shares": {"Si": 0.0, "O": 0.27, "Hf": 0.02, "Lu": 0.02, "V": 0.69}, "threshold_shift_V": -1.634, "largest_force_left_eV_per_angstrom": 0.053, "dopants": {"Lu": {"effective_coordination_number": 5.02, "oxygen_bond_angstrom": 2.183, "share_of_its_oxygens_on_Si": 0.5, "share_of_its_oxygens_on_Hf": 0.58}, "V": {"effective_coordination_number": 3.88, "oxygen_bond_angstrom": 1.728, "share_of_its_oxygens_on_Si": 0.11, "share_of_its_oxygens_on_Hf": 0.67}}, "Si_O_Si_bridges": 40, "oxygens_on_one_Si": 15, "O_O_bonds": 0}, "structure_from_the_learned_potentials": {"cell_angstrom": [10.5, 10.5, 29.0], "elements": "Si Si Si O O Si O Si O O O O O Si O Si O Si O O O Si O O Si O O O O O Si Si Si O Si Si O Si O O O O Si O Si O O O O O Si Si O O O Si Si O O O Si O O Si O O O O O O O O Hf O O O Hf O O O O O O O O O O O Hf Hf O O O O Hf O Hf Hf Hf Hf Hf O O O O Hf O Hf O Hf Hf O O O O Hf O O Hf O Hf Hf Hf O O Hf Hf O Hf Hf O O O O Hf O O O O O O O O O O O O O Lu O V O Lu O O O Lu Lu V O Lu O O O O Lu", "tags": "1000001001111010101000100000111111001100000110100011111111101111011010001222122122122221111112211121212112121222112111222112211122122121112212211111111111111111111111", "positions_angstrom": [[4.903, 6.084, 11.668], [4.351, 6.326, 8.761], [2.448, 8.462, 7.912], [2.838, 4.144, 6.072], [7.627, 9.33, 5.215], [5.653, 1.527, 7.662], [5.136, 0.747, 8.973], [7.677, 0.293, 5.909], [6.146, 0.677, 6.342], [4.007, 2.919, 11.595], [7.578, 6.58, 14.188], [3.936, 6.205, 10.332], [0.775, 3.867, 16.041], [7.079, 5.138, 6.015], [7.939, 9.876, 11.576], [1.261, 4.443, 6.322], [1.677, 3.694, 10.389], [0.442, 7.311, 6.263], [0.049, 9.75, 18.271], [1.574, 8.473, 6.529], [0.241, 3.421, 5.521], [9.214, 2.897, 5.837], [7.469, 3.946, 14.066], [8.537, 1.519, 5.178], [8.112, 7.9, 5.845], [5.745, 7.101, 8.603], [7.882, 7.853, 7.466], [10.353, 6.924, 7.714], [9.539, 4.08, 9.886], [10.439, 0.148, 11.627], [0.042, 7.634, 9.208], [9.248, 10.194, 10.648], [9.079, 5.475, 10.612], [0.136, 6.146, 10.11], [7.291, 6.694, 8.455], [4.309, 4.074, 6.751], [5.203, 7.624, 12.049], [7.042, 0.252, 12.68], [3.362, 9.729, 8.26], [4.557, 2.524, 7.063], [8.149, 4.062, 5.453], [8.451, 0.153, 7.327], [8.473, 1.536, 8.195], [9.575, 8.778, 9.808], [3.767, 0.124, 9.555], [7.405, 5.312, 7.606], [1.493, 8.3, 9.218], [3.285, 7.091, 7.827], [7.002, 2.208, 8.265], [9.685, 7.836, 5.41], [1.557, 2.519, 16.438], [8.376, 5.244, 13.723], [8.093, 6.474, 9.827], [6.124, 5.088, 11.439], [9.982, 1.919, 13.67], [0.519, 0.985, 12.925], [4.45, 9.053, 12.243], [9.008, 0.952, 9.621], [1.747, 1.849, 12.309], [4.376, 4.826, 8.185], [2.595, 2.451, 11.081], [2.59, 2.057, 15.331], [3.239, 8.952, 13.322], [0.593, 4.411, 9.49], [0.984, 4.418, 7.942], [2.713, 1.302, 9.9], [5.563, 10.072, 12.766], [9.368, 2.627, 7.435], [8.823, 5.356, 12.14], [7.318, 6.586, 5.28], [1.026, 5.926, 5.684], [5.529, 4.662, 5.825], [1.464, 9.802, 19.698], [3.86, 6.45, 21.999], [6.347, 1.203, 23.758], [3.86, 9.949, 22.001], [6.378, 2.926, 19.717], [6.389, 6.45, 21.802], [1.142, 6.446, 21.822], [5.265, 4.762, 20.125], [6.346, 4.701, 23.756], [3.547, 1.196, 23.819], [2.577, 4.594, 19.833], [8.787, 8.197, 23.822], [1.101, 4.696, 23.779], [6.347, 8.206, 23.752], [9.116, 2.943, 22.007], [0.004, 1.203, 20.091], [3.953, 1.139, 18.319], [6.34, 6.634, 19.653], [5.304, 8.283, 20.102], [5.588, 10.392, 17.982], [2.442, 8.12, 19.617], [6.389, 9.957, 21.798], [2.398, 6.447, 23.402], [10.491, 8.084, 20.204], [1.418, 6.389, 19.609], [9.403, 1.01, 18.191], [10.234, 1.194, 22.302], [6.833, 0.003, 16.214], [7.64, 9.948, 23.386], [2.124, 6.58, 14.641], [1.143, 9.948, 21.821], [7.734, 1.457, 19.489], [0.046, 4.731, 20.182], [2.398, 2.945, 23.402], [4.793, 7.132, 15.179], [10.231, 4.694, 22.304], [3.935, 4.758, 15.888], [7.639, 6.447, 23.389], [2.398, 9.947, 23.402], [9.116, 9.945, 22.005], [8.073, 9.863, 18.122], [7.8, 8.291, 20.126], [6.391, 2.946, 21.799], [1.232, 2.938, 19.736], [7.693, 6.85, 18.107], [2.869, 10.426, 17.256], [7.639, 2.944, 23.388], [3.547, 8.197, 23.818], [4.978, 4.699, 22.283], [3.834, 4.734, 18.182], [6.624, 10.003, 19.677], [1.144, 2.941, 21.82], [3.862, 2.948, 22.003], [9.142, 8.19, 18.682], [1.196, 8.325, 13.81], [7.803, 4.541, 19.563], [4.977, 8.201, 22.28], [4.979, 1.199, 22.282], [2.539, 1.091, 19.776], [1.102, 8.198, 23.779], [8.785, 4.694, 23.82], [8.549, 4.6, 16.988], [10.232, 8.197, 22.304], [9.724, 5.121, 14.578], [5.04, 2.957, 18.166], [8.139, 1.525, 16.586], [1.103, 1.198, 23.779], [8.789, 1.193, 23.821], [2.396, 2.84, 17.869], [9.117, 6.446, 22.01], [3.546, 4.698, 23.817], [2.225, 5.944, 17.723], [10.22, 8.025, 12.697], [7.728, 10.401, 14.133], [10.445, 7.996, 15.365], [5.228, 1.192, 20.166], [8.641, 8.423, 14.169], [7.301, 8.556, 15.938], [3.762, 5.938, 14.714], [1.124, 10.346, 13.968], [3.213, 0.128, 15.176], [0.3, 1.51, 16.717], [5.245, 6.14, 17.95], [3.938, 9.611, 10.795], [0.602, 5.968, 16.117], [6.644, 6.615, 16.259], [9.172, 4.697, 18.534], [5.192, 0.621, 15.427], [5.764, 3.394, 12.637], [9.978, 3.128, 18.496], [6.913, 1.76, 12.252], [4.216, 5.392, 13.054], [10.208, 6.312, 18.222], [9.303, 2.954, 15.31]]}, "structure_after_r2SCAN": {"cell_angstrom": [10.5, 10.5, 29.0], "elements": "Si Si Si O O Si O Si O O O O O Si O Si O Si O O O Si O O Si O O O O O Si Si Si O Si Si O Si O O O O Si O Si O O O O O Si Si O O O Si Si O O O Si O O Si O O O O O O O O Hf O O O Hf O O O O O O O O O O O Hf Hf O O O O Hf O Hf Hf Hf Hf Hf O O O O Hf O Hf O Hf Hf O O O O Hf O O Hf O Hf Hf Hf O O Hf Hf O Hf Hf O O O O Hf O O O O O O O O O O O O O Lu O V O Lu O O O Lu Lu V O Lu O O O O Lu", "tags": "1000001001111010101000100000111111001100000110100011111111101111011010001222122122122221111112211121212112121222112111222112211122122121112212211111111111111111111111", "positions_angstrom": [[4.922, 6.175, 11.592], [4.351, 6.326, 8.761], [2.448, 8.462, 7.912], [2.838, 4.144, 6.072], [7.627, 9.33, 5.215], [5.653, 1.527, 7.662], [5.161, 0.727, 8.961], [7.677, 0.293, 5.909], [6.146, 0.677, 6.342], [4.098, 2.999, 11.41], [7.55, 6.763, 13.947], [3.894, 6.256, 10.311], [0.881, 4.086, 15.743], [7.079, 5.138, 6.015], [8.029, 9.904, 11.543], [1.261, 4.443, 6.322], [1.703, 3.759, 10.379], [0.442, 7.311, 6.263], [0.12, 9.989, 17.984], [1.574, 8.473, 6.529], [0.241, 3.421, 5.521], [9.214, 2.897, 5.837], [7.461, 4.098, 13.955], [8.537, 1.519, 5.178], [8.112, 7.9, 5.845], [5.745, 7.101, 8.603], [7.882, 7.853, 7.466], [10.353, 6.924, 7.714], [9.551, 4.086, 9.837], [10.54, 0.234, 11.515], [0.053, 7.643, 9.197], [9.327, 10.226, 10.598], [9.097, 5.483, 10.543], [0.164, 6.144, 10.08], [7.291, 6.694, 8.455], [4.309, 4.074, 6.751], [5.209, 7.72, 11.956], [7.101, 0.39, 12.526], [3.362, 9.729, 8.26], [4.557, 2.524, 7.063], [8.149, 4.062, 5.453], [8.451, 0.153, 7.327], [8.473, 1.536, 8.195], [9.602, 8.821, 9.745], [3.755, 0.172, 9.512], [7.405, 5.312, 7.606], [1.509, 8.288, 9.222], [3.285, 7.091, 7.827], [7.002, 2.208, 8.265], [9.685, 7.836, 5.41], [1.654, 2.75, 16.179], [8.348, 5.402, 13.606], [8.151, 6.527, 9.788], [6.158, 5.215, 11.297], [10.052, 2.123, 13.432], [0.591, 1.115, 12.799], [4.491, 9.158, 12.183], [9.037, 0.987, 9.603], [1.903, 1.87, 12.222], [4.376, 4.826, 8.185], [2.666, 2.521, 10.972], [2.692, 2.255, 15.092], [3.298, 9.105, 13.275], [0.608, 4.442, 9.481], [0.984, 4.418, 7.942], [2.729, 1.393, 9.766], [5.646, 10.167, 12.634], [9.368, 2.627, 7.435], [8.855, 5.386, 12.058], [7.318, 6.586, 5.28], [1.026, 5.926, 5.684], [5.529, 4.662, 5.825], [1.551, 10.057, 19.399], [3.949, 6.706, 21.711], [6.436, 1.46, 23.47], [3.949, 10.206, 21.713], [6.474, 3.177, 19.443], [6.478, 6.707, 21.514], [1.231, 6.702, 21.535], [5.334, 5.011, 19.836], [6.435, 4.958, 23.468], [3.637, 1.453, 23.531], [2.647, 4.84, 19.592], [8.876, 8.454, 23.534], [1.191, 4.953, 23.491], [6.436, 8.463, 23.464], [9.205, 3.2, 21.719], [0.092, 1.438, 19.805], [4.042, 1.405, 18.076], [6.419, 6.885, 19.379], [5.391, 8.541, 19.812], [5.657, 10.643, 17.717], [2.525, 8.375, 19.337], [6.478, 10.213, 21.51], [2.488, 6.704, 23.114], [10.577, 8.343, 19.914], [1.498, 6.654, 19.342], [9.479, 1.244, 17.934], [10.323, 1.451, 22.014], [6.899, 0.249, 15.982], [7.729, 10.205, 23.098], [2.136, 6.722, 14.436], [1.232, 10.205, 21.533], [7.816, 1.702, 19.22], [0.111, 4.987, 19.9], [2.487, 3.202, 23.114], [4.783, 7.302, 14.963], [10.32, 4.951, 22.016], [4.0, 4.903, 15.726], [7.729, 6.704, 23.101], [2.488, 10.204, 23.115], [9.205, 10.202, 21.717], [8.138, 10.104, 17.834], [7.891, 8.547, 19.85], [6.48, 3.203, 21.511], [1.318, 3.185, 19.466], [7.762, 7.086, 17.837], [2.948, 10.641, 17.06], [7.728, 3.201, 23.1], [3.636, 8.454, 23.53], [5.067, 4.956, 21.995], [3.917, 4.973, 17.964], [6.7, 10.242, 19.401], [1.233, 3.198, 21.532], [3.951, 3.205, 21.715], [9.216, 8.436, 18.402], [1.219, 8.48, 13.665], [7.873, 4.8, 19.339], [5.066, 8.458, 21.992], [5.068, 1.456, 21.994], [2.626, 1.354, 19.523], [1.192, 8.455, 23.491], [8.875, 4.951, 23.532], [8.613, 4.793, 16.784], [10.321, 8.454, 22.016], [9.691, 5.338, 14.457], [5.132, 3.209, 17.9], [8.2, 1.773, 16.355], [1.192, 1.455, 23.491], [8.878, 1.45, 23.533], [2.476, 3.083, 17.608], [9.206, 6.703, 21.722], [3.635, 4.955, 23.529], [2.29, 6.174, 17.475], [10.295, 8.137, 12.502], [7.817, 10.656, 13.972], [10.418, 8.172, 15.17], [5.307, 1.446, 19.881], [8.651, 8.611, 13.912], [7.296, 8.78, 15.669], [3.771, 6.074, 14.563], [1.134, 10.493, 13.878], [3.287, 0.308, 14.984], [0.38, 1.759, 16.459], [5.287, 6.415, 17.7], [3.892, 9.706, 10.779], [0.619, 6.165, 15.927], [6.663, 6.847, 16.029], [9.254, 4.933, 18.318], [5.266, 0.895, 15.174], [5.826, 3.487, 12.498], [10.062, 3.361, 18.247], [6.968, 1.862, 11.987], [4.246, 5.46, 12.941], [10.267, 6.556, 17.975], [9.393, 3.143, 15.116]]}, "run_times": ["melt and quench of 2 cells with the learned potential PET-MAD, 64 runs (166 atoms): 2,154 to 5,784 s each on 4 vCPUs (AMD EPYC, Intel Xeon).", "r²SCAN relaxation, 128 runs (166 atoms): 105 to 1,331 s each on 16 vCPUs (AMD EPYC, Intel Xeon).", "HSE06 single point, 4 runs (166 atoms): 448 to 877 s each on 16 vCPUs (AMD EPYC, Intel Xeon)."]}